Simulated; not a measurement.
{"formula": "BaAg2SiTe2S2", "space_group": "C2", "property": "spin–orbit splittings at the band edges", "method": {"name": "r²SCAN with spin–orbit coupling", "program": "dft", "known_error": "In our tests on 11 semiconductors with no atom heavier than tellurium, r²SCAN's split-off energies were typically 5% under the measured ones (in Carrier and Wei, arXiv:cond-mat/0403409), while its gaps are usually too narrow, and its spin splittings have had only one test against measurement (Sakano et al., arXiv:1205.3005)."}, "notes": ["The bands, and so the gap, were made self-consistent with spin–orbit coupling, with no atom moved.", "Coordinates of k are in the reciprocal axes of the conventional cell.", "The remaining notes are on the crystal's structure and ground state.", "r²SCAN+rVV10 puts Cu's and Ag's filled d levels too high, so such a compound's gap is typically 0.6 to 1.1 eV too narrow, and can close."], "caution": "The crystal's structure or ground state is in some doubt; see the notes after the results.", "values": {"r²SCAN_gap_without_the_coupling_eV": 0.76, "r²SCAN_gap_with_the_coupling_eV": 0.76, "valence_top_at": "near k = (0.98, 0, 0.01)", "conduction_bottom_at": "near k = (0.98, 0, 0.01)", "valence_spin_splitting_meV": 4, "valence_spin_splitting_coefficient_α_eV_Å": 0.16, "conduction_spin_splitting_meV": 2, "conduction_spin_splitting_coefficient_α_eV_Å": 0.11}, "structure": {"cell": {"a": 10.878, "b": 7.215, "c": 7.08, "beta": 128.52}, "sites": [["Ag", "4c", 0.1823, 0, 0.2177], ["Ba", "2a", 0, 0.4875, 0], ["Si", "2b", 0, 0.0549, 0.5], ["Te", "4c", 0.1485, 0.8276, 0.8441], ["S", "4c", 0.1533, 0.2128, 0.4716]], "relaxed_in": "r²SCAN+rVV10", "starting_structure": "a calculated one from the Open Quantum Materials Database"}, "ground_state": {"method": "r²SCAN+rVV10", "program": "dft", "energy_above_hull_meV_per_atom": 88, "magnetic_order": "none"}, "notes_on_the_results": {"notes": ["Without the coupling, neither edge is a threefold level that lies clear of the other bands, so no split-off energy is given.", "Spins at the valence edge: the band's two branches lie 3.8 meV apart. The edge lies 0.012 Å⁻¹ from the zone-boundary point k = (1, 0, 0), where time reversal makes them meet, and under 1 meV higher than the band there. Near that point they part by 2αk, with a linear coefficient α of 0.16 eV Å roughly along [3 0 1], 0.07 along [0 1 0], and next to nothing at right angles to both. The spins mix Rashba's pattern with a radial one. Their component along any one axis makes up at most 82% of their squared length, with each direction of k weighted by its splitting squared. Rashba's pattern makes up 33% of the spins' squared length, with the same weights.", "Spins at the conduction edge: the band's two branches lie 2.5 meV apart. The edge lies 0.013 Å⁻¹ from the zone-boundary point k = (1, 0, 0), where time reversal makes them meet, and under 1 meV lower than the band there. Near that point they part by 2αk, with a linear coefficient α of 0.11 eV Å roughly along [0 0 1], 0.08 along [0 1 0], and next to nothing at right angles to both. The spins mix Rashba's pattern with a radial one. Their component along any one axis makes up at most 65% of their squared length, with each direction of k weighted by its splitting squared. Rashba's pattern makes up 44% of the spins' squared length, with the same weights.", "The remaining notes are on the crystal's structure and ground state.", "Started from a learned potential's guess instead, DFT relaxes the crystal into another form, with space group C2 and 27.21 Å³ per atom, which is 4 meV per atom lower."]}, "run_times": {"this_property": ["r²SCAN single point, 2 runs (8 atoms): 13 s (48 k-points) and 27 s (192 k-points) on 4 vCPUs (Intel Xeon).", "r²SCAN single point with band energies (8 atoms, 108 k-points, bands at 150 k-points): 14 s on 16 vCPUs (Intel Xeon).", "r²SCAN single point with band energies (8 atoms, 108 k-points, bands at 5 k-points): 25 s on 4 vCPUs (Intel Xeon).", "r²SCAN+SOC single point with band energies (8 atoms, 4×4×4 k-mesh, with a search for the band edges over many further k-points): 60 s on 16 vCPUs (Intel Xeon).", "Together these used 24 vCPU-minutes."]}}